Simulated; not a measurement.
{"formula": "BaHo2S4", "space_group": "Pnma", "property": "band gap", "method": {"name": "HSE06, without phonons or spin–orbit coupling", "program": "our DFT code", "known_error": "In our tests on six semiconductors with 4f electrons in the core, HSE06's gap was narrower than the measured one, mostly an edge of absorption, by 0.35 eV on average and by up to 0.6."}, "notes": ["Real 4f levels can lie within the gap, and absorb light below it.", "The remaining notes are on the crystal's structure and ground state.", "Ho is calculated as trivalent, with its 4f electrons held in the core, so their moment and levels are left out. Its PAW file is pslibrary's, regenerated with an added f projector that was set by agreement with VASP."], "values": {"band_gap_eV": 2.58, "gap_type": "direct", "valence_top_at": "Γ", "conduction_bottom_at": "Γ", "least_direct_gap_eV": 2.58}, "structure": {"cell": {"a": 12.178, "b": 4.003, "c": 14.414}, "sites": [["Ba", "4c", 0.2423, 0.25, 0.1622], ["Ho", "4c", 0.0673, 0.25, 0.3918], ["Ho", "4c", 0.0787, 0.25, 0.8985], ["S", "4c", 0.0815, 0.25, 0.5771], ["S", "4c", 0.2925, 0.25, 0.8378], ["S", "4c", 0.3756, 0.25, 0.5232], ["S", "4c", 0.4778, 0.25, 0.2829]], "relaxed_in": "r²SCAN+rVV10", "starting_structure": "a calculated one from the Materials Project"}, "ground_state": {"method": "r²SCAN+rVV10", "program": "our DFT code", "energy_above_hull_meV_per_atom": 0, "band_gap_eV": 2.03, "magnetic_order_without_4f_moments": "none"}, "run_times": {"this_property": ["Our DFT code, HSE06 single point with band energies (28 atoms, 12 k-points, bands at 2 k-points): 2.7 min on 32 vCPUs (AMD EPYC)."]}}